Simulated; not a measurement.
{"formula": "Mg2HfS4", "space_group": "P4_122", "property": "spin–orbit splittings at the band edges", "method": {"name": "r²SCAN with spin–orbit coupling", "program": "dft", "known_error": "In our tests on 11 semiconductors with no atom heavier than tellurium, r²SCAN's split-off energies were typically 5% under the measured ones (in Carrier and Wei, arXiv:cond-mat/0403409), while its gaps are usually too narrow, and its spin splittings have had only one test against measurement (Sakano et al., arXiv:1205.3005)."}, "notes": ["The bands, and so the gap, were made self-consistent with spin–orbit coupling, with no atom moved.", "The remaining notes are on the crystal's structure and ground state.", "The gap in r²SCAN is typically 20 to 30% too narrow, by our tests."], "caution": "Some of these results are doubtful; see the notes after them.", "values": {"r²SCAN_gap_without_the_coupling_eV": 2.14, "r²SCAN_gap_with_the_coupling_eV": 2.1, "valence_top_at": "Γ", "conduction_bottom_at": "Γ", "valence_spin_splitting_meV": 0, "valence_spin_splitting_coefficient_α_eV_Å": 0.05, "conduction_spin_splitting_meV": 0, "conduction_spin_splitting_coefficient_α_eV_Å": "under 0.05"}, "structure": {"cell": {"a": 7.537, "c": 10.571}, "sites": [["Mg", "4a", 0, 0.2467, 0], ["Mg", "4c", 0.2493, 0.2493, 0.375], ["Hf", "4b", 0.5, 0.238, 0], ["S", "8d", 0.0178, 0.2537, 0.7546], ["S", "8d", 0.2569, 0.4846, 0.9907]], "relaxed_in": "r²SCAN", "starting_structure": "a calculated one from the Alexandria database"}, "ground_state": {"method": "r²SCAN", "program": "dft", "energy_above_hull_meV_per_atom": 17, "magnetic_order": "none"}, "notes_on_the_results": {"notes": ["Without the coupling, the valence edge at Γ has three levels within 11 meV. With it, the second pair of levels there lies 5.9 meV lower than the first, and the third 133 meV lower. The closest fit to one threefold level has a split-off energy of 130 meV. That doesn't count as a value, since without the coupling another level lies only 242 meV beyond them, and may be among those pairs.", "Without the coupling, the conduction edge isn't a threefold level that lies clear of the other bands, so it gets no split-off energy.", "Spins at the valence edge: the band's two branches lie within 1 meV of each other. Near Γ they part by 2αk, with a linear coefficient α of 0.05 eV Å across [0 0 1] and under 0.05 along it. The spins point towards the point or away from it, in a radial pattern, one way where k lies along [0 0 1] and the other way where it lies across that. Their component along any one axis makes up at most 48% of their squared length, with each direction of k weighted by its splitting squared. But the spin–orbit field that splits the branches keeps less to one axis than the spins do, since they follow it more fully along some axes than along others. The field's share, which is the largest α² over the sum of α² along α's three principal axes, is 45%, and counts as the overall share. Rashba's pattern makes up 0% of the spins' squared length, with the same weights.", "Spins at the conduction edge: the band's two branches lie within 1 meV of each other. Near Γ they have no splitting that is linear in k, or one with a coefficient under 0.05 eV Å. The fit gives about 0.041, which is too small to be resolved here."]}, "run_times": {"this_property": ["r²SCAN+SOC single point with band energies (28 atoms, 3×3×3 k-mesh, with a search for the band edges over many further k-points): 2.1 min on 16 vCPUs (AMD EPYC)."]}}